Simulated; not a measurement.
{"formula": "BaZn3V2O8(OH)2", "space_group": "R-3m", "property": "quasiparticle band gap", "method": {"name": "G₀W₀ from r²SCAN with the DFT code's correction for the incomplete basis and the self-energy's off-diagonal terms, without phonons or spin–orbit coupling, but for the values that name the coupling", "program": "The DFT code, with the basis correction and the off-diagonal terms from", "known_error": "In our tests on 28 compounds of Ti, V or Cr, G₀W₀ from r²SCAN with the basis correction and the self-energy's diagonal alone missed 9 measured band gaps by 0.3 eV on average (by 6% in the median) and by 0.9 at worst, and was too wide in 7 and too narrow in 2. It lay from 0.27 eV below to 2.61 eV above the 19 measured optical gaps, which excitons can lower, and differed from them by 32% in the median. Spin–orbit coupling was included in 24 of those tests. This record also has the off-diagonal terms, which usually narrow the gaps of Zn's oxides. With them, we have no test against measurement on like compounds."}, "notes": ["For the gap with spin–orbit coupling, each band edge is moved as the coupling moves it in r²SCAN.", "Excitons absorb light below this gap: by some tens of meV in a covalent semiconductor, by up to several tenths of an eV in an oxide, and by 1 to 4 eV where molecular ions or separate groups, such as NO₂⁻ or VO₄³⁻, hold them.", "Coordinates of k are in the reciprocal axes of the conventional cell."], "structure": {"cell": {"a": 5.941, "c": 20.941}, "sites": [["Ba", "3a", 0, 0, 0], ["Zn", "9d", 0.5, 0, 0.5], ["V", "6c", 0, 0, 0.4121], ["O", "6c", 0, 0, 0.2102], ["O", "6c", 0, 0, 0.3326], ["O", "18h", 0.1607, 0.8393, 0.562], ["H", "6c", 0, 0, 0.2577]], "relaxed_in": "r²SCAN", "starting_structure": "a measured one from the Crystallography Open Database"}, "values": {"band_gap_eV": 5.36, "gap_type": "indirect", "valence_top_at": "zone-boundary point k = (0, 0, 1.5)", "conduction_bottom_at": "zone-boundary point k = (0.5, 0, 0.5)", "least_direct_gap_eV": 5.54, "least_direct_gap_at": "near k = (0.14, 0, 1.4)", "numerical_error_eV": 0.25, "quasiparticle_weight_at_valence_top": 0.77, "quasiparticle_weight_at_conduction_bottom": 0.75, "gap_between_the_same_states_in_r²SCAN_eV": 3.27, "gap_between_the_same_states_with_bare_exchange_eV": 16.7, "band_gap_with_spin_orbit_eV": 5.35, "least_direct_gap_with_spin_orbit_eV": 5.54}, "ground_state": {"method": "r²SCAN", "program": "dft", "energy_above_hull_meV_per_atom": 0, "band_gap_eV": 3.27, "magnetic_order": "none"}, "notes_on_the_results": {"notes": ["On 32 k-points, with the screening and the empty bands cut off at 100 eV, G₀W₀'s gap is an unconverged 5.77 eV between the two states that form the edges with the basis correction, but before the bands mix. Extrapolating the mesh, from 16 and 32 points, changes that by −0.01 eV. The DFT code's own correction for the incomplete basis, taken from two further runs on that finer mesh, one without it and one with it and with the program's own choice of bands and screening cutoff, changes it by −0.25 eV. The self-energy's off-diagonal terms, which let the bands mix, are from one more run on that mesh, and change the gap by −0.15 eV. The numerical error is about ±0.25 eV, mostly from the basis. The basis's share of that error isn't measured for this crystal, but is taken as 40% of the correction, and at least 0.25 eV. That of the mixing isn't estimated, and is left out.", "Where r²SCAN mixes Zn's filled 3d levels into the valence top, the off-diagonal terms can undo part of that and raise the top, though no second code has checked by how much.", "The weights Z, the gaps between the same states and any remark on the bands' order are for the states before they mix.", "The compact d levels of V and Zn converge very slowly with the basis in GW, so where they form a band edge, the gap rests on the DFT code's correction for that basis, and may be off by a few tenths of an eV. Its accuracy isn't established for V and Zn, where the error may be larger.", "Spin–orbit coupling changes r²SCAN's gap by under 0.02 eV.", "The quasiparticle equation is linearised, but for the off-diagonal terms' effect, which is the difference between its roots with and without them. The weights Z are from the runs without the basis correction.", "The DFT code gives the quasiparticle levels and their correction for the basis, and our own scripts extrapolate them in k-points and interpolate them onto a denser mesh of k-points."]}, "run_times": {"this_property": ["G₀W₀@r²SCAN quasiparticle energies with their ground state (18 atoms, 16 k-points, 551 bands, 100 eV screening cutoff): 22 s on 4 vCPUs (AMD EPYC).", "G₀W₀@r²SCAN quasiparticle energies with their ground state (18 atoms, 32 k-points, 551 bands, 100 eV screening cutoff): 15 s on 16 vCPUs (AMD EPYC).", "r²SCAN single point with band energies, 2 runs (18 atoms, 50 k-points): 6 s (bands at 4 k-points) and 6 s (bands at 1 k-point) on 4 vCPUs (AMD EPYC).", "G₀W₀@r²SCAN quasiparticle energies without the basis correction, with their ground state (18 atoms, 32 k-points, 551 bands, 100 eV screening cutoff): 41 s on 4 vCPUs (Intel Xeon).", "G₀W₀@r²SCAN quasiparticle energies with the basis correction, with their ground state (18 atoms, 32 k-points, 372 bands, 100 eV screening cutoff): 45 s on 4 vCPUs (Intel Xeon).", "G₀W₀@r²SCAN quasiparticle energies with the basis correction and off-diagonal terms, with their ground state (18 atoms, 32 k-points, 372 bands, 100 eV screening cutoff): 88 s on 4 vCPUs (Intel Xeon).", "r²SCAN+SOC single point with band energies (18 atoms, 50 k-points, with a search for the band edges over many further k-points): 10 s on 16 vCPUs (Intel Xeon).", "Together these used 21 vCPU-minutes."]}}